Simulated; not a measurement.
{"formula": "Ti2CrRh", "space_group": "P4/mmm", "property": "surface energy and work function", "of": {"face": "(0 0 1)", "terminations": ["Ti, with Cr at 1.51 Å beneath it as cut", "Rh, with Ti at 1.60 Å beneath it as cut"]}, "method": {"name": "r²SCAN on a slab", "program": "dft", "known_error": "In our r²SCAN tests on four faces of Fe and Ni, work functions were 0.25 to 1.0 eV too low, and Fe's mean surface energy matched measurement; other magnets' are untested."}, "notes": ["The slab was started in the crystal's magnetic order, and no other was tried at the face.", "The surface stress is rough: in our test on one face of a metal, it went from 0.8 to 1.9 N/m with the mesh and the thickness.", "The moments are sizes, for each element's outermost atoms, however deep those lie. Each is within a sphere whose radius is about 0.4 of its atom's shortest bond, so a change in that bond at the face changes the value by that alone.", "The cut breaks 43.3 Ti–Rh (2.68 Å), 10.8 Cr–Rh (3.11 Å) and 10.8 Ti–Ti (3.19 Å) bonds per nm², for the two new faces together.", "The slab's two sides differ, so its energy and stress are their means, and any pair of numbers is in the order of the terminations.", "The slab is bare and stoichiometric. A learned potential (PET-OMat) chose its cut and starting positions, from which r²SCAN relaxed it, with its middle held. A reconstruction may have been missed, and no other thickness was tried.", "The remaining notes are on the crystal's structure and ground state.", "r²SCAN puts the magnetic metals Cr, Fe and Co too low in energy beside many of their compounds, so one that has been made can seem unstable, most of all where that element is among its competing phases.", "r²SCAN can give a metal moments that are too large, or that the real one lacks, and can choose the wrong order."], "caution": "The crystal's structure or ground state is in some doubt; see the notes after the results.", "values": {"mean_surface_energy_J_per_m2": 2.37, "work_function_eV": [3.65, 4.03], "mean_tensile_surface_stress_averaged_over_directions_N_per_m": 0.6, "outer_atoms_move_out_from_slab_middle_A": [{"Ti": -0.07}, {"Rh": -0.24}], "moment_within_spheres_of_topmost_atoms_μB": [{"Ti": 0.62, "Cr": 1.61}, {"Ti": 0.25, "Cr": 1.89}], "their_moment_within_spheres_in_the_crystal_μB": [{"Ti": 0.35, "Cr": 1.62}, {"Ti": 0.35, "Cr": 1.62}]}, "structure": {"cell": {"a": 3.041, "c": 6.212}, "sites": [["Ti", "2g", 0, 0, 0.2431], ["Cr", "1c", 0.5, 0.5, 0], ["Rh", "1d", 0.5, 0.5, 0.5]], "relaxed_in": "r²SCAN", "starting_structure": "a calculated one from the Open Quantum Materials Database", "slab": {"atoms": 12, "thickness_A": 18.6, "surface_cell": {"a": 3.04, "b": 3.04, "gamma": 90.0}}}, "ground_state": {"method": "r²SCAN", "program": "dft", "energy_above_hull_meV_per_atom": 30, "magnetic_order": "ferromagnetic", "kind_of_order_is_decided_in_this_method": false}, "notes_on_the_results": {"notes": ["Another cut of this face gives 2.4 J/m².", "The remaining notes are on the crystal's structure and ground state.", "Learned potentials relaxed some other structures of this formula and put them higher, and DFT didn't calculate them, so one may still be lower.", "The magnetic order is undecided, since the lowest states are too close to rank with confidence."]}, "run_times": {"this_property": ["The learned potential PET-OMat, first guess at the structure, which DFT may not use (4 atoms): 13 s on 4 vCPUs (AMD EPYC).", "The learned potential PET-OMat, screening and relaxations of candidate slabs, 3 runs (at most 96 atoms): from 27 s (1 face) to 84 s (14 faces) on 16 vCPUs, summing to 2.4 min.", "r²SCAN relaxation in a fixed cell, 3 runs (spin-polarised, cell with vacuum): from 42 s (12 atoms, 144 k-points, 4 steps) to 3.3 min (24 atoms, 72 k-points, 5 steps) on 4 vCPUs, summing to 6.0 min.", "r²SCAN single point, 6 runs (spin-polarised): from 15 s (4 atoms, 3,564 k-points) to 5.8 min (24 atoms, 162 k-points, cell with vacuum) on 4 vCPUs, summing to 12 min.", "r²SCAN single point (12 atoms, 324 k-points, spin-polarised, cell with vacuum): 38 s on 16 vCPUs (AMD EPYC).", "r²SCAN relaxation in a fixed cell, 2 runs (spin-polarised, cell with vacuum, 5 steps): 89 s (32 atoms, 36 k-points) and 1.8 min (16 atoms, 72 k-points) on 16 vCPUs.", "r²SCAN single point, 2 runs (spin-polarised, cell with vacuum): 61 s (16 atoms, 162 k-points) and 97 s (32 atoms, 90 k-points) on 16 vCPUs.", "r²SCAN single point (4 atoms, 3,564 k-points, spin-polarised): 52 s on 4 vCPUs (Intel Xeon).", "Together these used 3.7 vCPU-hours.", "These runs were for 5 cuts of its faces together."]}}